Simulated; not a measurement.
{"formula": "KZnNpS3", "space_group": "Cmcm", "property": "relaxed structure and formation energy", "method": {"name": "r²SCAN+rVV10", "program": "dft", "known_error": "On compounds of Pa to Cm in our tests, with or without rVV10, it missed over 50 measured formation enthalpies by 0.07 to 0.08 eV per atom and 147 volumes by 2.2% on average."}, "notes": ["A learned potential took the relaxation's first steps, and DFT finished it. No distortion of lower symmetry was looked for, except any that an order of spins or orbitals brings, so the crystal may be unstable against one.", "The values with spin–orbit coupling rest on a further run, with no atom moved and the spins started along c. All the others leave it out. With Pa to Cm we haven't tested the coupling's effect on the formation energy against measurement, and it can differ much between functionals and between programs.", "The hull is built from a list of measured and predicted phases of these elements, in the same method. Most of those were relaxed by a learned potential and then loosely by DFT, which in a few left the potential's cell as it was.", "In our tests the cohesive energies of Th to Cm missed by up to 1 eV per atom.", "A label such as S1 counts that element's sites, in the structure's order.", "The formation energy is relative to bcc K, hcp Zn, α-Np and orthorhombic S₈.", "Our list of phases has no other structure of this formula, so none was compared.", "A partly filled 5f shell has several states in r²SCAN, and a calculation can end in one that is up to 0.1 eV per atom above the lowest, with another gap and another ranking of the magnetic orders.", "The moments on neptunium are the spins alone, without the orbital moment, which opposes the spin and is usually as large or larger. The real moments on neptunium, and their order, may be quite different, or they may vanish.", "Neptunium has no stable isotope, so this crystal is radioactive.", "With spin–orbit coupling a gap in r²SCAN+rVV10 is usually too narrow, so it needn't be nearer the real one than the gap without.", "r²SCAN+rVV10 can choose the wrong magnetic order, or give one to a crystal that really has none."], "caution": "Some of these results are doubtful; see the notes after them.", "structure": {"cell": {"a": 4.049, "b": 13.792, "c": 10.805}, "sites": [["K", "4c", 0, 0.2566, 0.25], ["Zn", "4c", 0, 0.5391, 0.25], ["Np", "4a", 0, 0, 0], ["S", "4c", 0, 0.9376, 0.25], ["S", "8f", 0, 0.371, 0.5716]], "relaxed_in": "r²SCAN+rVV10", "before_relaxation": {"source": "a calculated one from the Alexandria database", "space_group": "Cmcm", "cell": {"a": 4.045, "b": 14.293, "c": 10.672}, "sites": [["K", "4c", 0, 0.2553, 0.25], ["Zn", "4c", 0, 0.5347, 0.25], ["Np", "4a", 0, 0, 0], ["S", "4c", 0, 0.9377, 0.25], ["S", "8f", 0, 0.3768, 0.5678]]}}, "values": {"formation_energy_eV_per_atom": -1.577, "energy_above_hull_meV_per_atom": 41, "cohesive_energy_eV_per_atom": 4.37, "band_gap_eV": 0.73, "gap_is_direct": false, "least_direct_gap_eV": 0.77, "density_g_per_cm3": 4.82, "volume_Å3_per_atom": 25.14, "magnetic_order": "ferromagnetic", "kind_of_order_is_decided_in_this_method": false, "net_moment_μB_per_formula_unit": 4.0, "formation_energy_with_spin_orbit_eV_per_atom": -1.543, "band_gap_with_spin_orbit_eV": 0.56, "dimensions_of_bonding": 3, "is_polar": false, "nearest_neighbours_Å": {"Zn–S": 2.29, "Np–S": 2.8, "K–S": 3.21}, "neighbours": {"K": "8 S (2 at 3.21, 4 at 3.30 and 2 at 3.82 Å) and 2 Zn at 3.62 Å [1 more S at 4.40 Å]", "Zn": "4 S (2 at 2.29 and 2 at 2.46 Å) [ZnS₄ tetrahedron, angles 108 to 114°]", "Np": "6 S (4 at 2.80 and 2 at 2.84 Å) [NpS₆ octahedron, angles 86 to 94°]", "S1": "2 Zn at 2.46 Å (111° apart), 2 Np at 2.84 Å and 2 K at 3.21 Å", "S2": "1 Zn at 2.29 Å, 2 Np at 2.80 Å and 3 K (2 at 3.30 and 1 at 3.82 Å)"}, "shortest_distances_of_other_pairs_Å": {"Zn–Np": 3.42}, "lowest_mixture_of_other_formulas": [{"formula": "KNpS2", "space_group": "R-3m", "share_of_atoms": 0.667, "formation_energy_eV_per_atom": -1.941, "structure_is_from": "Alexandria"}, {"formula": "ZnS", "space_group": "F-43m", "share_of_atoms": 0.333, "formation_energy_eV_per_atom": -0.973, "structure_is_from": "the Materials Project"}], "energy_above_that_mixture_meV_per_atom": 41}, "notes_on_the_results": {"notes": ["Through its 4 S, Zn shares edges with 4 Np, and corners with 2 Zn (Zn–S–Zn 111°). Through its 6 S, Np shares edges with 4 Zn and 2 Np, and corners with 2 Np (Np–S–Np 145°). That count leaves out K.", "The magnetic order is undecided, since the lowest states are too close to rank with confidence.", "The gap depends on the order: in r²SCAN+rVV10 and on the same k-points, another state, with opposed spins and no net moment, has a gap that is 0.08 eV wider.", "The band gap is indirect, from Γ to the zone-boundary point k = (0, 1, 0). Both edges of the gap belong to the majority spin. The least direct gap within one spin lies at the zone-boundary point k = (0, 1, 0). r²SCAN puts the filled 5f levels of neptunium too high and the empty ones too low, so the real gap may be much wider than r²SCAN's. Here k is in the reciprocal axes of the conventional cell.", "Spin–orbit coupling changes the gap by at most a third, and on average narrows the direct gaps by under a third of the least one, so the bands are taken not to be inverted by it.", "A run with spin–orbit coupling can settle in several states, so it was started both afresh and from the saved density of a run without the coupling. The start from the density gives the values with the coupling, since it ended 173 meV per Np atom below the fresh start, which had no gap, or one under 0.05 eV. These starts can't rule out a still lower state. Each run that read the density was on the DFT code, and its time includes a repeat of the run that saved it."]}, "run_times": {"relaxation_and_ground_state": ["The learned potential PET-OMat, first guess at the structure, which DFT may not use (12 atoms): 11 s on 4 vCPUs (Intel Xeon).", "r²SCAN+rVV10 single point, 2 runs (12 atoms, spin-polarised): 3.0 min (80 k-points, light settings) and 3.2 min (48 k-points) on 4 vCPUs (Intel Xeon).", "r²SCAN+rVV10 single point, 12 runs (spin-polarised): from 29 s (24 atoms, 48 k-points, light settings) to 83 s (24 atoms, 40 k-points, light settings) on 16 vCPUs, summing to 11 min.", "r²SCAN+rVV10 relaxation (12 atoms, 80 k-points, spin-polarised, 6 steps): 2.6 min on 16 vCPUs (Intel Xeon).", "r²SCAN+rVV10 single point with band energies, 3 runs (12 atoms, spin-polarised): from 37 s (48 k-points, bands at 11 k-points) to 1.9 min (144 k-points, bands at 99 k-points) on 16 vCPUs (Intel Xeon), summing to 3.5 min.", "r²SCAN+rVV10+SOC single point with band energies (12 atoms, 48 k-points, bands at 11 k-points): 7.7 min on 16 vCPUs (Intel Xeon).", "r²SCAN+rVV10+SOC single point with band energies, 2 runs (12 atoms, 48 k-points): 12 min (bands at 11 k-points) and 26 min (with a search for the band edges over many further k-points) on 4 vCPUs (Intel Xeon).", "Together these used 9.7 vCPU-hours."]}}